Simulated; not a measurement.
{"material": "amorphous SiO₂/largely crystalline HfO₂ with an oxide layer of Th", "family": "dipole layers between amorphous silica and largely crystalline hafnia", "design": {"dopant": "Th", "codopant": null, "share": 50}, "added_cations_1e14_per_cm2": {"Th": 7.26}, "method": "Learned potentials made this structure. NEP89 quenched the two films, and PET-MAD relaxed them, and then, with every mass set to 25 u, melted the middle of the stack at 5000 K, held it at 3200 K for 4.5 ps, cooled it to 1400 K in 9 ps and then to 100 K, and relaxed it. r²SCAN at 500 eV (PAW, Γ point, dipole correction) then relaxed it for up to 12 steps, towards 0.12 eV/Å. Atoms tagged 0 stayed where the potentials put them, and those tagged 2 moved as one body. The undoped stacks' and crystalline oxides' values were calculated beforehand in the DFT code, with the same PAW files. A threshold shift is the vacuum step of a blank, which is the same stack with a layer of HfO₂, less this stack's.", "check_against_measurements": "This method missed its check: for six elements, differences between mean shifts were 0.32 V off, where 0.25 was allowed and predicting no change gives 0.44. That supports a large change's direction, and not its size. The other quantities are unchecked. No measured shift was compared for Th.", "limits": "There is no silicon channel, gate metal or fixed charge, and the layer was put at the interface by hand. The potentials have no explicit long-range electrostatics. PET-MAD's energies favour large dipoles more than r²SCAN's do, so it probably exaggerates differences between layers. The slab's free faces can set its gap. The melt's height is fixed by an assumed volume for each oxide, which the added thickness mostly repeats.", "note": "This is one small glass. Its step scatters from glass to glass by 0.6 to 1.2 V, depending on the layer, so only the mean of many is a prediction. A state's shares are as the DFT code divides it among the atoms, and another division would give other shares.", "zero_of_the_shifts": "The blank only adds HfO₂ to HfO₂, which should shift nothing, yet its vacuum step lies 0.26 ± 0.05 V from that of the stack with no layer, for an unknown cause. So the zero of these shifts is unsure by about that much, and those from the blank were mostly more negative than the measured ones.", "threshold_shift_of_all_cells_V": {"mean": -0.469, "standard_error": 0.066, "cells": 127, "mean_from_the_stack_with_no_layer": -0.197}, "r2SCAN": {"vacuum_step_hafnia_less_silica_eV": -1.01, "slab_gap_eV": 4.265, "highest_filled_state_shares": {"O": 0.95, "Si": 0.0, "Hf": 0.05, "Th": 0.0}, "lowest_empty_state_shares": {"O": 0.45, "Si": 0.02, "Hf": 0.06, "Th": 0.48}, "threshold_shift_V": 0.042, "largest_force_left_eV_per_angstrom": 0.105, "dopants": {"Th": {"effective_coordination_number": 5.22, "oxygen_bond_angstrom": 2.319, "share_of_its_oxygens_on_Si": 0.52, "share_of_its_oxygens_on_Hf": 0.42}}, "Si_O_Si_bridges": 40, "oxygens_on_one_Si": 16, "O_O_bonds": 0}, "structure_from_the_learned_potentials": {"cell_angstrom": [10.5, 10.5, 30.0], "elements": "O O O Si O O Si O O Si Si Si O O Si Si O Si O Si O Si Si Si O O Si O Si O O O Si Si O O Si O O Si O O Si O O O O O O O O O O Si O Si Si O O Si O O O O O O O O Si O O O O Hf Hf O O O O O O O O Hf Hf O O Hf O O O Hf O O O O Hf Hf O O O O Hf O Hf O O O Hf O Hf Hf O O O O O Hf Hf Hf O O O Hf Hf O O Hf O Hf O O O Hf O Hf O O O O Hf O Hf O Th O O Th O O O O O O O Th Th O O Th O O Th O Th Th O O", "tags": "011011110011110001000010000011011101011110111101000011001110011110001010212112212221211212111111112222111222212212111221122122111222221121122211111111111111111111111111", "positions_angstrom": [[9.99, 1.163, 5.6], [5.268, 9.746, 10.708], [1.612, 7.255, 15.237], [6.334, 0.602, 7.39], [9.877, 8.088, 9.574], [9.062, 1.394, 9.904], [8.08, 2.139, 10.907], [0.98, 8.717, 11.699], [8.33, 4.993, 8.093], [7.31, 4.896, 9.357], [0.119, 1.732, 9.521], [4.328, 8.598, 10.079], [7.746, 8.947, 10.762], [0.562, 2.891, 10.54], [10.016, 8.405, 7.981], [2.273, 7.023, 7.21], [2.165, 5.665, 6.312], [6.288, 5.249, 13.662], [5.89, 4.426, 8.676], [10.462, 2.546, 6.39], [2.137, 4.033, 8.382], [7.879, 7.685, 6.167], [3.926, 6.054, 11.921], [8.198, 4.75, 6.476], [9.816, 9.944, 7.48], [5.176, 10.099, 6.838], [4.969, 8.501, 7.06], [7.59, 0.715, 6.372], [8.205, 3.03, 13.763], [7.564, 6.337, 10.072], [8.616, 7.689, 7.605], [5.274, 5.274, 12.374], [1.629, 0.657, 13.589], [8.611, 7.584, 10.499], [2.608, 6.528, 8.735], [7.782, 3.689, 10.395], [9.007, 10.452, 6.155], [1.217, 2.222, 13.581], [2.979, 5.116, 10.944], [6.764, 10.169, 10.326], [7.076, 2.057, 14.307], [3.49, 7.952, 6.616], [3.178, 6.839, 14.957], [9.243, 6.944, 11.864], [6.896, 1.089, 11.144], [8.183, 0.781, 16.257], [8.546, 9.016, 5.403], [0.59, 5.416, 13.446], [6.987, 0.029, 8.755], [0.841, 7.789, 7.26], [8.214, 6.169, 5.633], [1.482, 3.083, 6.029], [4.354, 7.335, 11.062], [6.771, 1.426, 15.783], [6.249, 7.796, 6.322], [5.566, 3.624, 7.278], [2.082, 5.223, 9.538], [3.352, 5.404, 15.74], [0.923, 0.354, 9.846], [2.477, 4.132, 6.797], [10.492, 2.224, 7.972], [2.302, 0.315, 12.151], [4.092, 8.037, 15.495], [2.871, 9.256, 9.963], [3.205, 6.565, 13.309], [5.664, 2.043, 7.59], [4.088, 3.887, 6.649], [4.992, 8.235, 8.649], [1.729, 9.914, 10.91], [6.736, 4.058, 6.229], [0.584, 5.511, 10.03], [9.41, 3.754, 6.046], [3.478, 0.506, 22.583], [8.824, 0.368, 20.482], [2.066, 5.763, 23.068], [10.331, 0.627, 19.143], [0.551, 4.696, 16.792], [8.687, 2.264, 24.547], [8.688, 9.26, 24.548], [4.873, 7.493, 19.0], [0.951, 0.513, 22.782], [6.202, 4.014, 22.783], [0.629, 9.264, 24.594], [6.135, 5.833, 19.244], [9.982, 0.512, 24.175], [5.673, 4.303, 14.802], [9.823, 8.367, 18.539], [2.067, 9.262, 23.068], [9.926, 5.897, 19.886], [8.688, 5.764, 24.55], [7.544, 5.828, 20.926], [8.903, 4.272, 20.506], [7.778, 2.266, 20.87], [7.459, 0.498, 19.022], [3.45, 2.765, 16.305], [6.01, 9.088, 17.187], [3.464, 7.409, 20.459], [6.285, 2.233, 19.231], [8.73, 7.507, 22.59], [3.437, 9.26, 24.541], [8.73, 0.508, 22.591], [0.628, 2.264, 24.595], [1.027, 9.404, 19.356], [4.991, 0.575, 18.728], [1.281, 2.257, 18.868], [6.203, 0.515, 22.782], [3.477, 4.01, 22.584], [0.949, 4.013, 22.78], [4.73, 7.513, 24.169], [10.096, 9.21, 20.854], [7.318, 9.264, 23.075], [2.065, 2.264, 23.067], [2.338, 5.709, 20.988], [5.876, 2.263, 24.596], [1.994, 7.577, 19.014], [7.549, 4.074, 18.996], [10.029, 3.227, 19.211], [4.73, 0.512, 24.168], [9.982, 4.012, 24.174], [4.857, 4.135, 16.595], [2.216, 2.22, 20.867], [0.952, 7.512, 22.781], [6.203, 7.514, 22.784], [3.524, 4.053, 20.424], [4.73, 4.012, 24.169], [5.877, 5.762, 24.597], [7.411, 7.506, 18.914], [6.156, 9.248, 19.21], [4.778, 9.33, 20.675], [7.317, 2.264, 23.074], [3.435, 2.261, 24.538], [3.437, 5.764, 24.539], [0.63, 5.762, 24.594], [9.982, 7.512, 24.174], [2.316, 9.316, 20.943], [8.92, 7.574, 20.35], [3.479, 7.508, 22.583], [6.505, 2.621, 16.938], [7.541, 9.247, 20.883], [8.727, 4.011, 22.591], [7.317, 5.764, 23.076], [5.877, 9.265, 24.596], [3.719, 0.543, 20.47], [6.012, 5.777, 17.163], [0.468, 6.874, 17.343], [0.307, 10.197, 13.949], [4.783, 5.675, 20.691], [1.703, 3.568, 15.268], [9.361, 3.3, 14.84], [1.358, 9.331, 17.182], [0.585, 2.062, 16.869], [2.382, 3.855, 18.801], [7.677, 4.473, 13.188], [5.461, 0.567, 15.561], [9.523, 8.252, 15.564], [7.203, 7.464, 16.274], [3.84, 10.072, 16.566], [2.436, 0.476, 18.848], [4.875, 2.28, 20.669], [9.034, 3.712, 17.096], [8.819, 2.422, 12.352], [2.521, 0.368, 14.925], [0.181, 7.779, 13.481], [5.018, 3.965, 18.739], [10.185, 4.557, 11.727], [10.237, 10.419, 16.215], [8.798, 5.888, 16.927], [6.684, 6.692, 14.239]]}, "structure_after_r2SCAN": {"cell_angstrom": [10.5, 10.5, 30.0], "elements": "O O O Si O O Si O O Si Si Si O O Si Si O Si O Si O Si Si Si O O Si O Si O O O Si Si O O Si O O Si O O Si O O O O O O O O O O Si O Si Si O O Si O O O O O O O O Si O O O O Hf Hf O O O O O O O O Hf Hf O O Hf O O O Hf O O O O Hf Hf O O O O Hf O Hf O O O Hf O Hf Hf O O O O O Hf Hf Hf O O O Hf Hf O O Hf O Hf O O O Hf O Hf O O O O Hf O Hf O Th O O Th O O O O O O O Th Th O O Th O O Th O Th Th O O", "tags": "011011110011110001000010000011011101011110111101000011001110011110001010212112212221211212111111112222111222212212111221122122111222221121122211111111111111111111111111", "positions_angstrom": [[9.99, 1.163, 5.6], [5.32, 9.716, 10.746], [1.532, 7.678, 15.034], [6.334, 0.602, 7.39], [9.886, 8.064, 9.563], [9.039, 1.441, 9.906], [8.043, 2.174, 10.896], [1.089, 8.786, 11.664], [8.33, 4.993, 8.093], [7.31, 4.896, 9.357], [0.096, 1.716, 9.5], [4.324, 8.662, 10.056], [7.803, 8.97, 10.759], [0.618, 2.831, 10.511], [10.016, 8.405, 7.981], [2.273, 7.023, 7.21], [2.165, 5.665, 6.312], [6.289, 5.477, 13.553], [5.89, 4.426, 8.676], [10.462, 2.546, 6.39], [2.137, 4.033, 8.382], [7.879, 7.685, 6.167], [3.903, 6.096, 11.865], [8.198, 4.75, 6.476], [9.816, 9.944, 7.48], [5.176, 10.099, 6.838], [4.969, 8.501, 7.06], [7.59, 0.715, 6.372], [8.022, 3.117, 13.704], [7.499, 6.379, 10.006], [8.616, 7.689, 7.605], [5.316, 5.398, 12.239], [1.339, 1.048, 13.338], [8.591, 7.56, 10.452], [2.608, 6.528, 8.735], [7.762, 3.715, 10.398], [9.007, 10.452, 6.155], [1.025, 2.661, 13.289], [2.974, 5.093, 10.938], [6.792, 10.173, 10.329], [6.777, 2.243, 14.156], [3.49, 7.952, 6.616], [3.059, 7.093, 14.822], [9.217, 6.913, 11.802], [6.888, 1.098, 11.137], [7.688, 0.654, 15.995], [8.546, 9.016, 5.403], [0.512, 5.547, 13.564], [6.987, 0.029, 8.755], [0.841, 7.789, 7.26], [8.214, 6.169, 5.633], [1.482, 3.083, 6.029], [4.209, 7.393, 11.0], [6.417, 1.593, 15.624], [6.249, 7.796, 6.322], [5.566, 3.624, 7.278], [2.071, 5.222, 9.533], [3.103, 5.698, 15.705], [0.842, 0.303, 9.753], [2.477, 4.132, 6.797], [10.492, 2.224, 7.972], [2.186, 0.574, 12.035], [4.026, 8.28, 15.306], [2.932, 9.447, 9.912], [3.195, 6.594, 13.252], [5.664, 2.043, 7.59], [4.088, 3.887, 6.649], [4.992, 8.235, 8.649], [1.744, 10.017, 10.854], [6.736, 4.058, 6.229], [0.586, 5.477, 10.063], [9.41, 3.754, 6.046], [3.003, 0.88, 22.43], [8.363, 0.726, 20.357], [1.59, 6.137, 22.915], [9.907, 1.042, 19.117], [0.178, 5.121, 16.593], [8.211, 2.638, 24.395], [8.213, 9.634, 24.396], [4.448, 7.868, 18.868], [0.475, 0.887, 22.63], [5.726, 4.388, 22.63], [0.153, 9.638, 24.442], [5.714, 6.217, 19.076], [9.507, 0.886, 24.022], [5.594, 4.631, 14.728], [9.447, 8.654, 18.42], [1.591, 9.637, 22.916], [9.502, 6.25, 19.892], [8.212, 6.138, 24.398], [7.063, 6.193, 20.766], [8.449, 4.648, 20.373], [7.312, 2.64, 20.71], [7.032, 0.844, 18.88], [3.267, 3.055, 16.17], [5.541, 9.479, 17.08], [3.01, 7.776, 20.298], [5.867, 2.581, 19.078], [8.254, 7.881, 22.438], [2.961, 9.635, 24.388], [8.255, 0.882, 22.439], [0.153, 2.638, 24.443], [0.563, 9.791, 19.201], [4.55, 0.938, 18.586], [0.839, 2.608, 18.78], [5.727, 0.889, 22.63], [3.002, 4.384, 22.432], [0.474, 4.387, 22.627], [4.255, 7.887, 24.017], [9.632, 9.57, 20.711], [6.843, 9.638, 22.923], [1.589, 2.638, 22.915], [1.887, 6.082, 20.817], [5.401, 2.637, 24.444], [1.631, 8.01, 18.788], [7.153, 4.468, 18.806], [9.61, 3.652, 19.048], [4.254, 0.886, 24.016], [9.507, 4.386, 24.021], [4.641, 4.449, 16.447], [1.761, 2.599, 20.732], [0.476, 7.886, 22.629], [5.728, 7.888, 22.632], [3.092, 4.42, 20.258], [4.255, 4.387, 24.016], [5.401, 6.137, 24.444], [6.988, 7.898, 18.742], [5.711, 9.611, 19.095], [4.318, 9.707, 20.545], [6.841, 2.638, 22.922], [2.96, 2.635, 24.386], [2.962, 6.138, 24.387], [0.154, 6.136, 24.442], [9.507, 7.886, 24.021], [1.84, 9.681, 20.793], [8.485, 7.933, 20.197], [3.004, 7.883, 22.431], [6.272, 2.823, 16.775], [7.078, 9.601, 20.75], [8.252, 4.385, 22.439], [6.842, 6.138, 22.924], [5.401, 9.639, 24.443], [3.268, 0.914, 20.321], [5.694, 6.183, 16.99], [0.152, 7.35, 17.076], [-0.022, 10.611, 13.539], [4.331, 6.03, 20.503], [1.455, 3.844, 15.279], [9.123, 3.198, 14.87], [0.879, 9.761, 16.984], [0.258, 2.411, 16.784], [2.004, 4.166, 18.611], [7.666, 4.62, 13.18], [5.008, 0.896, 15.364], [9.351, 8.622, 15.317], [6.818, 7.92, 16.103], [3.465, 10.388, 16.434], [1.996, 0.831, 18.704], [4.427, 2.653, 20.507], [8.66, 4.226, 16.983], [8.734, 2.479, 12.358], [2.004, 0.813, 14.825], [-0.01, 7.968, 13.341], [4.661, 4.322, 18.559], [10.369, 4.438, 11.834], [9.93, 10.895, 15.793], [8.455, 6.389, 16.748], [6.689, 6.946, 14.059]]}, "run_times": ["melt and quench of 2 cells with the learned potential PET-MAD, 64 runs (168 atoms): 2,776 to 5,001 s each on 4 vCPUs (AMD EPYC, Intel Xeon).", "r²SCAN relaxation, 127 runs (168 atoms): 162 to 802 s each on 16 vCPUs (AMD EPYC, Intel Xeon).", "HSE06 single point, 4 runs (168 atoms): 509 to 933 s each on 16 vCPUs (AMD EPYC, Intel Xeon)."]}